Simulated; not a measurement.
{"molecule": "Ag(N2)", "what": "The cross section and rate for the ionisation of (dinitrogen)silver by electrons, with its polarisability, in the gas", "formula": "AgN2", "ligands": {"N2": "dinitrogen"}, "about": "Each species is calculated as one molecule in vacuum, in its lowest form found. Molecules are chosen to fill series, and some have never been made.", "note": "Ag(N2) has its N2 only loosely held, 3.4 Å from Ag at the nearest, with no true bond.", "series": ["The ions of M(N2), in the gas", "The ions of AgL (L neutral), in the gas"], "method": {"structure": "The lowest form found of the neutral, a doublet, from starts that the learned potential OrbMol-v2 proposed. It was relaxed in ωB97X-D3(BJ), in PySCF.", "cross_section": "The binary-encounter-Bethe (BEB) model of Kim and Rudd (Phys. Rev. A 50, 3954), a formula with no fitted constant, on the binding and kinetic energies of Hartree–Fock orbitals from PySCF 2.15.1. Those are in def2-TZVP. The level with the largest share (99%) of the orbital that ωB97X-D3(BJ)'s ion lacks is moved to ωB97M-V's vertical ionisation energy, as is any that lies above that, and the others keep Hartree–Fock's energies, which are often too deep. The rates depend strongly on those levels, so they're rougher than the peak. It's the total over all the ions that a collision gives, but leaves out excitation followed by autoionisation. Orbitals of like energies are listed together. Atoms beyond Ne have that basis uncontracted, and SBKJC core potentials, after Huo and Kim (Chem. Phys. Lett. 319, 576). Ionisation from those cores is left out.", "on_G₀W₀'s_levels": "The same sum, on ωB97X-D3(BJ)'s orbitals in that basis, with their binding energies from PySCF's G₀W₀ (density-fitted, by analytic continuation), and with no level moved. Each estimates a band of the photoelectron spectrum, without spin–orbit coupling, though beyond about 20 eV a real band often breaks up into satellites. Levels that DFT puts deeper than 40 eV only keep DFT's energies, and are marked so. A level's make-up is Löwdin's, in the free atoms' orbitals. Each spin has levels of its own, which only roughly stand for the ion's multiplets.", "dipole_and_polarisability": "ωB97M-V without its VV10 term, in PySCF, with all electrons in x2c-TZVPPall and diffuse functions. The polarisability is the electronic part alone, from the dipole in small static fields."}, "checks_against_measurements": ["On 1 measured peak cross section of a transition metal's compound, BEB on Hartree–Fock's levels is off by 0.30 Å² (2.0%), but that is too few to judge. BEB on G₀W₀'s levels is off by 9.7%.", "The rates, and the cross sections away from the peak, aren't checked.", "On 23 measured first photoelectron bands of transition metals' compounds (mostly closed shells), G₀W₀ is off by a mean of 0.25 eV (2.6%) and at most 0.7 eV, which passes the limit of 5% that was set beforehand. Their deeper levels aren't checked.", "On 16 measured polarisabilities (of hydrides, halides, three metallocenes and OsO4), ωB97M-V is off by a mean of 0.31 Å³ (3.6%), which passes the limit of 6% that was set beforehand, as do its trends. It had no case like this one, so this counts as unchecked."], "vertical_ionisation_energy_eV": {"ωB97M-V": 7.15, "PBE0-D3(BJ)": 7.52, "r²SCAN-D4": 7.68, "B2GP-PLYP-D3(BJ)": 7.45, "CCSD(T)": 7.44}, "Hartree–Fock_orbitals_[binding_eV,kinetic_eV,electrons]": [[6.3, 9.3, 1, "moved to the ionisation energy"], [13.9, 93.0, 10], [16.9, 44.3, 4], [17.4, 55.1, 2], [21.3, 62.4, 2], [40.3, 69.9, 2], [74.3, 75.6, 6], [116.0, 50.6, 2], [426.8, 602.1, 4]], "BEB_cross_section_Å²": {"8 eV": 0.24, "10 eV": 0.782, "12 eV": 1.21, "15 eV": 1.82, "20 eV": 3.23, "30 eV": 5.45, "50 eV": 7.28, "70 eV": 7.78, "100 eV": 7.76, "200 eV": 6.57, "500 eV": 4.13, "1000 eV": 2.58}, "its_peak": {"eV": 83, "Å²": 7.83}, "BEB_rate_coefficient_for_Maxwellian_electrons_m³_per_s": {"kT = 2 eV": {"value": 7.6e-16, "with_the_methods'_highest_and_lowest_ionisation_energies": [5.3e-16, 7.6e-16]}, "kT = 3 eV": {"value": 3.5e-15, "with_the_methods'_highest_and_lowest_ionisation_energies": [2.7e-15, 3.5e-15]}, "kT = 5 eV": {"value": 1.5e-14, "with_the_methods'_highest_and_lowest_ionisation_energies": [1.3e-14, 1.5e-14]}, "kT = 10 eV": {"value": 6e-14, "with_the_methods'_highest_and_lowest_ionisation_energies": [5.6e-14, 6e-14]}}, "on_G₀W₀'s_levels": {"G₀W₀_levels_[binding_eV,kinetic_eV,electrons,make-up]": [[7.2, 11.4, 1, "94% Ag 5s"], [12.1, 91.7, 10, "100% Ag 4d"], [15.7, 55.1, 2, "63% N 2p, 31% N 2s"], [16.9, 46.5, 4, "97% N 2p"], [19.1, 63.9, 2, "56% N 2s, 44% N 2p"], [34.8, 71.1, 2, "68% N 2s, 29% N 2p"], [64.6, 76.1, 6, "100% Ag 4p", "DFT's"], [102.4, 51.5, 2, "100% Ag 4s", "DFT's"], [395.0, 601.3, 4, "100% N 1s", "DFT's"]], "BEB_cross_section_Å²": {"8 eV": 0.213, "10 eV": 0.712, "12 eV": 1.11, "15 eV": 2.15, "20 eV": 3.86, "30 eV": 6.36, "50 eV": 8.38, "70 eV": 8.91, "100 eV": 8.87, "200 eV": 7.46, "500 eV": 4.66, "1000 eV": 2.9}, "its_peak": {"eV": 82, "Å²": 8.97}, "BEB_rate_coefficient_for_Maxwellian_electrons_m³_per_s": {"kT = 2 eV": 7.5e-16, "kT = 3 eV": 3.7e-15, "kT = 5 eV": 1.7e-14, "kT = 10 eV": 7e-14}, "agreement": "Its first level, at 7.17 eV, is within 1% of ωB97M-V's vertical ionisation energy. Its peak is 14% above that on Hartree–Fock's levels, and its rate at kT = 3 eV is 6% above theirs."}, "in_ωB97M-V": {"dipole_moment_D": 0.29, "mean_polarisability_Å³": 10.6}, "atoms_in_ωB97X-D3(BJ)_Å": "Ag 0.000 0.000 0.000; N -2.616 1.366 1.758; N -3.602 0.917 1.629", "run_times": ["ωB97X-D3(BJ) relaxations of a neutral species, with its vibrations, and its single points in four functionals and with spin–orbit coupling, and its ions at that structure, its Hartree–Fock orbitals and its dipole in small fields, in PySCF (3 atoms): 208 s on 4 vCPUs (AMD EPYC).", "ωB97X-D3(BJ) single points of a neutral and its cation, with the neutral's Hartree–Fock orbitals and G0W0 levels, in PySCF (3 atoms): 21 s on 4 vCPUs (AMD EPYC)."]}